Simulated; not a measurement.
{"formula": "Hg3ZrSe2Br6", "space_group": "P2_1/c", "property": "relaxed structure and formation energy", "method": {"name": "r²SCAN+rVV10", "program": "dft", "known_error": "On layered crystals in our tests, it missed measured formation enthalpies by 0.08 eV per atom and volumes by 1.9% on average. Its competing phases and elements may have used any of our builds. Put on one zero, their energies agreed within 0.13 meV per atom in nine of ten, but about one magnetic run in fifty ended in another state."}, "notes": ["A learned potential took the relaxation's first steps, and DFT finished it. No distortion of lower symmetry was looked for, except any that an order of spins or orbitals brings, so the crystal may be unstable against one.", "The values with spin–orbit coupling rest on a further run, with no atom moved. All the others leave it out.", "The hull is built from a list of measured and predicted phases of these elements, in the same method. Most of those were relaxed by a learned potential and then loosely by DFT, which in a few left the potential's cell as it was.", "In our tests the cohesive energies of 22 transition metals missed by 0.4 eV per atom on average, and a compound carries its elements' errors in proportion.", "A label such as Hg1 counts that element's sites, in the structure's order.", "Our list of phases has no other structure of this formula, so none was compared.", "The gap of a halide in r²SCAN+rVV10 is typically 25 to 35% too narrow, by our tests."], "values": {"formation_energy_eV_per_atom": -0.928, "energy_above_hull_meV_per_atom": 0, "cohesive_energy_eV_per_atom": 2.8, "band_gap_eV": 2.39, "gap_is_direct": false, "least_direct_gap_eV": 2.6, "density_g_per_cm3": 6.2, "volume_Å3_per_atom": 29.71, "magnetic_order": "none", "formation_energy_with_spin_orbit_eV_per_atom": -0.925, "band_gap_with_spin_orbit_eV": 2.35, "least_direct_gap_with_spin_orbit_eV": 2.53, "dimensions_of_bonding": 2, "is_polar": false, "nearest_neighbours_Å": {"Hg–Se": 2.52, "Zr–Br": 2.62}, "neighbours": {"Hg1 and Hg2": "2 Se at 2.52 to 2.55 Å (170 to 180° apart) and 4 Br at 3.07 to 3.44 Å [more Br from 3.63 Å]", "Zr": "6 Br (2 at 2.62 and 4 at 2.63 Å) [ZrBr₆ octahedron]", "Se": "3 Hg (2 at 2.52 and 1 at 2.55 Å)", "Br1 and Br2": "1 Zr at 2.63 Å and 2 Hg at 3.07 to 3.37 Å", "Br3": "1 Zr at 2.62 Å and 1 Hg at 3.12 Å (Zr–Br–Hg 127°)"}, "shortest_distances_of_other_pairs_Å": {"Hg–Hg": 3.8}, "lowest_mixture_of_other_formulas": [{"formula": "Hg3Se2Br2", "space_group": "C2/m", "share_of_atoms": 0.583, "formation_energy_eV_per_atom": -0.441, "structure_is_from": "the Materials Project"}, {"formula": "ZrBr4", "space_group": "P2/c", "share_of_atoms": 0.417, "formation_energy_eV_per_atom": -1.582, "structure_is_by_analogy": true}], "energy_above_that_mixture_meV_per_atom": -11}, "measured": ["Measured at an unlisted temperature: a = 7.020 Å, b = 7.568 Å, c = 13.510 Å and β = 92.16° (Beck and Hedderich, Journal of Solid State Chemistry 172, 12, 2003; COD 1534930). The relaxed volume is 0.6% smaller. In the measured cell, the relaxed fractional coordinates put every atom within 0.05 Å of its measured place.", "Measured on Hg3Se2ZrBr6 (phase not stated): density 6.16 g/cm³ (calculated from lattice parameters, X-ray density).", "Measured: volume 29.88 Å³/atom (diffraction)."], "structure": {"cell": {"a": 6.949, "b": 7.567, "c": 13.576, "beta": 92.65}, "sites": [["Hg", "2a", 0, 0, 0], ["Hg", "4e", 0.0067, 0.1931, 0.2645], ["Zr", "2d", 0.5, 0, 0.5], ["Se", "4e", 0.1702, 0.5451, 0.6687], ["Br", "4e", 0.1724, 0.6456, 0.9378], ["Br", "4e", 0.3557, 0.0547, 0.6729], ["Br", "4e", 0.3688, 0.1953, 0.9342]], "relaxed_in": "r²SCAN+rVV10", "before_relaxation": {"source": "a measured one from the Crystallography Open Database", "space_group": "P2_1/c", "cell": {"a": 7.02, "b": 7.568, "c": 13.51, "beta": 92.16}, "sites": [["Hg", "2a", 0, 0, 0], ["Hg", "4e", 0.0087, 0.1985, 0.2632], ["Zr", "2d", 0.5, 0, 0.5], ["Se", "4e", 0.1643, 0.5421, 0.6684], ["Br", "4e", 0.1778, 0.6464, 0.9386], ["Br", "4e", 0.3564, 0.0512, 0.6737], ["Br", "4e", 0.369, 0.1971, 0.9349]]}}, "notes_on_the_results": {"notes": ["Through its 2 Se and 4 Br, each Hg shares edges with 4 Hg, and corners with 4 Zr. Through its 6 Br, Zr shares corners with 12 Hg.", "The strongest bonds, judged by their lengths, form layers and separate ZrBr₆ groups, and the shortest contact between those is Hg–Br at 3.07 Å.", "The formation energy is relative to solid Hg, ω-Zr (lower in r²SCAN+rVV10 than its usual form), trigonal Se and solid Br₂.", "The relaxed crystal is itself among the listed phases, one from the Materials Project, and the Materials Project or the COD lists a sample in its space group.", "No moments survive from a start with parallel spins.", "The band gap is indirect, from a point near k = (0.1, 0, −0.34) to the zone-boundary point k = (0.5, 0.5, −0.5). The least direct gap lies at the zone-boundary point k = (0.5, 0.5, −0.5). Here k is in the reciprocal axes of the conventional cell."]}, "run_times": {"relaxation_and_ground_state": ["r²SCAN+rVV10 single point (24 atoms, 18 k-points, spin-polarised): 54 s on 4 vCPUs (Intel Xeon 6975P-C).", "r²SCAN+rVV10 single point (24 atoms, 12 k-points): 3 s on one H100 GPU.", "r²SCAN+rVV10 relaxation (24 atoms, 18 k-points, 7 steps): 5 s on one H100 GPU.", "r²SCAN+rVV10 relaxation (24 atoms, 75 k-points, 2 steps): 62 s on 16 vCPUs (Intel Xeon).", "r²SCAN+rVV10 single point with band energies, 3 runs (24 atoms, 18 k-points): from 28 s (bands at 11 k-points) to 43 s (bands at 44 k-points) on 4 vCPUs, summing to 1.8 min.", "r²SCAN+rVV10+SOC single point with band energies (24 atoms, 12 k-points, bands at 13 k-points): 38 s on 16 vCPUs (AMD EPYC).", "Together these used 38 vCPU-minutes and 8 s of an H100."]}}